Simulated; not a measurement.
{"property": "core-level binding energies and their shifts (XPS)", "surface": "β-Si₃N₄(0001) with 6.0 NH₂ and 6.0 NH per nm²", "species": "What this step leaves on the surface.", "step": "First ligand exchange, on β-Si₃N₄(0001) with 6.0 NH₂ and 6.0 NH per nm²: HfCp(NMe₂)₃ binds at N–H and loses NMe₂ as HNMe₂", "equation": "N–H* + HfCp(NMe₂)₃ → N–Hf(C₅H₅)(NMe₂)₂* + HNMe₂", "notation": "A star marks what is bound to the surface. Cp is cyclopentadienyl and NMe₂ is dimethylamido.", "molecules": ["HfCp(NMe₂)₃, (cyclopentadienyl)tris(dimethylamido)hafnium", "HNMe₂, dimethylamine"], "structure_from": "r²SCAN+rVV10 in our DFT code relaxed it, after a search with a learned potential. In that functional the step's energy is -0.50 eV, where a negative one is downhill. That doesn't show that the step occurs, and the product may have lower forms.", "series": ["Core levels after a step on several surfaces: HfCp(NMe₂)₃ binds at X–H and loses NMe₂ as HNMe₂, changing the surface", "Core levels after a step on β-Si₃N₄(0001) with 6.0 NH₂ and 6.0 NH per nm²: M(C₅H₅)(NMe₂)₃ binds at N–H and loses NMe₂ as HNMe₂, changing the central atom M", "Core levels after a step on β-Si₃N₄(0001) with 6.0 NH₂ and 6.0 NH per nm²: a precursor of Hf binds at N–H and loses NMe₂ as HNMe₂, changing the rest of the precursor", "Core levels after a step on β-Si₃N₄(0001) with 6.0 NH₂ and 6.0 NH per nm²: HfCp(NMe₂)₃ binds at N–H and loses L as HL, changing which ligand L reacts"], "slab": "The slab was cut from the bulk crystal, with five atomic planes. Its lowest layers are held at the bulk's places, and their cut bonds are capped with H. Its top was annealed with the learned potential PET-MAD-S 1.6, and r²SCAN+rVV10 then chose among several forms. Here its cell has 45 Si, 71 N, 61 H, Hf and 9 C in all, on 1.50 nm², which makes 0.67 of the added species per nm². The crystal's own narrow channels run straight through the slab, to its held back.", "definition": "A binding energy is the energy that takes one electron out of that atom's core shell, with the other electrons relaxed and the nuclei held, as in the main line of an X-ray photoelectron spectrum (XPS). It counts from the clean face's vacuum level, with the substrate's own lines held where they are on the clean face, as spectra are aligned in practice. A measured spectrum counts from the sample's Fermi level, and so lies several eV lower, so it's the distances between the lines here, the substrate's included, that compare with one. A shift is this line less the other, so that a positive one is a higher binding energy. Its initial-state part is the change in the depth of the shell's Kohn–Sham level without a hole, and its final-state part is the rest, which is negative where the hole is better screened. Satellites, multiplets and vibrations are left out.", "method": "Plane-wave PAW DFT in VASP 6.6.1, in r²SCAN, HSE06 and PBEsol, all on that one structure, with a cutoff of 450 eV, real-space projectors, Gaussian smearing of 0.05 eV, the Γ point, and the Coulomb kernel cut off across the vacuum. The PAW files are Si_GW, N_GW, H, Hf_sv_GW and C. Each energy is the difference of two self-consistent total energies, with and without the hole (ΔSCF). The hole is spherical and has no spin, and the rest of the core is frozen. The runs have no spin. The electron leaves the slab. Our own classical correction turns the thin slab, with a hole in every cell, into a thick solid with one hole. It treats the hole as a charge in a layered dielectric (after Komsa and Pasquarello, Phys. Rev. Lett. 110, 095505, 2013), whose permittivity is the slab's own answer to a field in r²SCAN. With a hole the bands' fillings are held, with few or no empty bands, so VASP's warnings of too few bands and of their order are expected. The energy is minimised until a step gains under 3 meV, or for at most 16 steps (twice, if those still gain over 30), in PBEsol from the ground state's orbitals, and then in each other functional from the last one's. That aims at the state which grows out of the ground state, though where the hole pulls an empty level down, electrons can drift into it. Charges are Bader's, from critic2, and count the hole's own. They're only a rough guide to a shift, since a hole makes its atom's basin swell, and the border between two atoms of one element moves easily. So a species' gain of Bader electrons overstates what the hole draws from the slab, most of all where its atom is bonded to the surface. A bond here is a distance within about 0.4 Å of the sum of two covalent radii.", "scale": "The calculation gives only differences, so each functional is made to match one measured line of each element, which no shift depends on: Hf 4f7/2 at 14.2 eV from the Fermi level in hafnium (as given by the X-Ray Data Booklet), with HSE06 made to match r²SCAN on HfCl4 gas instead; N 1s at 405.52 eV in NH3 gas (as given by Jana and Herbert, 2023); C 1s at 290.84 eV in CH4 gas (as given by Wang and Chong, 2025); Si 2p3/2 at 107.1 eV in SiH4 gas (our estimate from the 107.3 eV that Ozaki et al., 2016 give for Si 2p, which we take for the doublet's centre). ", "known_errors": "Our lab check was on OH, water and small molecules on oxides, half of them on TiO₂. r²SCAN missed 14 measured shifts between two lines of one element in one sample by 0.30 eV on average, or 11% of their mean size (HSE06 by 0.31 eV and PBEsol by 0.29 eV), and by 1.1 at most, and had the right sign in 14 of the 14 of 0.2 eV or more. It missed 4 distances between lines of unlike elements by 0.34 eV on average, or 0.16% (HSE06 by 0.26 eV and PBEsol by 0.53 eV), and by 0.5 at most. That met our own marks. It had no case like this one, with such a species on this sort of substrate, so these values' errors may be larger. A transition metal's own line in a compound is less sure: r²SCAN missed 6 measured shifts of Ti, Cr, Fe and Co between gases by 0.45 eV on average, or 18% (HSE06 by 0.30 eV). The scale of Hf is set in a metallic crystal, and carries over to other materials less well. On such scales r²SCAN's binding energies of gases were off from measurements by -0.1 to +0.1 eV for Sn, -1.2 to -0.3 eV for Ti, -1.1 to -0.3 eV for Cr, +0.3 to +0.4 eV for Fe and +0.2 to +0.9 eV for Co (at most 0.3%), and no other element was tested. A distance between such a line and another element's has that error too, and shifts between like compounds should be surer. On the molecules by which we chose the PAW files, r²SCAN's shifts differed on average from those of all-electron PySCF, whose whole core relaxes, by 0.04 eV for Hf (2%; 3 molecules; 0.25 eV in the final-state part alone), 0.04 eV for N (1%; 8 molecules; 0.02 eV in the final-state part alone), 0.05 eV for C (1%; 10 molecules; 0.03 eV in the final-state part alone) and 0.18 eV for Si (7%; 6 molecules; 0.11 eV in the final-state part alone). In tests on a few insulators and semiconductors, a line moved by 0.03 eV on average and 0.16 at most with the holes twice as far apart, at the same coverage (21 holes, in PBEsol); by 0.03 eV on average and 0.10 at most with a thicker slab (9 holes, in PBEsol); by 0.01 eV on average and 0.08 at most with a finer k-mesh (15 holes, in PBEsol); by 0.03 eV on average and 0.13 at most with a cutoff of 600 eV and exact projectors (9 holes, in r²SCAN). Between our thin slabs of one compound, the distance of the substrate's own lines from each other varies by up to about 0.4 eV (0.7 in SrTiO₃). No shift of a surface species from a free molecule was checked against measurements, and such a one also has the error of the face's vacuum level. The lines are for this coverage, and include the field of the species in the other cells. In three PBEsol tests outside metals, a quarter of the coverage moved a line by 0.14 to 0.37 eV, or 14 to 27% of the species' change to the vacuum level. A line also depends on its structure: bonds 0.02 Å shorter moved one molecule's Hf 4f by 0.22 eV.", "substrate": {"about": "Its own lines are of a hole on one atom near the clean slab's middle, which is only 4 Å under its outermost atoms, moved by their initial-state shifts to the mean of that element's atoms there.", "binding_energy_eV": {"Si 2p3/2": {"r²SCAN": 104.67, "HSE06": 104.68, "PBEsol": 104.55}, "N 1s": {"r²SCAN": 400.42, "HSE06": 400.44, "PBEsol": 400.55}}, "standard_deviation_of_those_atoms'_levels_in_r²SCAN_eV": {"Si": 0.05, "N": 0.1}, "electronic_permittivity_in_the_slab's_middle_in_r²SCAN": 4.1, "change_of_the_vacuum_level_from_the_clean_face's_in_r²SCAN_eV": 0.06}, "lines": [{"line": "Hf 4f7/2", "atom": "Hf1", "which_is": "Hf in C9H17HfN2, bonded to 2 N and 5 C, and to N of the surface", "atoms_like_it_with_itself": 1, "bond_lengths_ang": {"N": [2.04, 2.07], "C": [2.53, 2.54, 2.55, 2.55, 2.56], "surface N": [2.06]}, "height_over_the_clean_face's_outermost_heavy_atom_ang": 2.1, "binding_energy_eV": {"r²SCAN": 19.78, "HSE06": 19.72, "PBEsol": 19.47}, "shifts": [{"from": "free HfCp(NMe2)3's Hf bonded to 3 N and 5 C", "eV": {"r²SCAN": -0.67, "HSE06": -0.66, "PBEsol": -0.7}, "initial-state_part_in_r²SCAN_eV": 0.14, "final-state_part_in_r²SCAN_eV": -0.81}], "in_r²SCAN": {"bader_charge_without_and_with_the_hole_e": [2.31, 2.26], "species'_gain_of_bader_electrons_with_the_hole": 0.29, "correction_for_the_hole's_images_already_included_eV": 2.46}}, {"line": "N 1s", "atom": "N2", "which_is": "N in C9H17HfN2, bonded to 2 C and Hf", "atoms_like_it_with_itself": 2, "bond_lengths_ang": {"C": [1.45, 1.46], "Hf": [2.07]}, "hydrogen_bonds": ["accepted from N, 2.20 Å from the H"], "height_over_the_clean_face's_outermost_heavy_atom_ang": 2.5, "binding_energy_eV": {"r²SCAN": 401.99, "HSE06": 402.01, "PBEsol": 402.16}, "shifts": [{"from": "the substrate's own line", "eV": {"r²SCAN": 1.57, "HSE06": 1.58, "PBEsol": 1.61}, "initial-state_part_in_r²SCAN_eV": 1.3, "final-state_part_in_r²SCAN_eV": 0.27}, {"from": "free HfCp(NMe2)3's N bonded to 2 C and Hf (the mean of 3 such atoms, at 402.88 eV in r²SCAN, which lie from 402.71 to 402.98)", "eV": {"r²SCAN": -0.88, "HSE06": -0.86, "PBEsol": -0.92}, "initial-state_part_in_r²SCAN_eV": -0.05, "final-state_part_in_r²SCAN_eV": -0.83}], "in_r²SCAN": {"bader_charge_without_and_with_the_hole_e": [-1.31, -1.2], "species'_gain_of_bader_electrons_with_the_hole": 0.14, "range_of_the_like_atoms'_initial-state_shifts_from_this_one_eV": [0.0, 0.05], "correction_for_the_hole's_images_already_included_eV": 2.48}}, {"line": "C 1s", "atom": "C3", "which_is": "C in C9H17HfN2, bonded to H, 2 C and Hf", "atoms_like_it_with_itself": 5, "bond_lengths_ang": {"H": [1.08], "C": [1.41, 1.42], "Hf": [2.54]}, "height_over_the_clean_face's_outermost_heavy_atom_ang": 4.1, "binding_energy_eV": {"r²SCAN": 288.98, "HSE06": 289.08, "PBEsol": 289.03}, "shifts": [{"from": "free HfCp(NMe2)3's C bonded to H, 2 C and Hf", "eV": {"r²SCAN": -0.95, "HSE06": -0.95, "PBEsol": -0.96}, "initial-state_part_in_r²SCAN_eV": -0.17, "final-state_part_in_r²SCAN_eV": -0.78}], "in_r²SCAN": {"bader_charge_without_and_with_the_hole_e": [-0.19, -1.28], "species'_gain_of_bader_electrons_with_the_hole": 0.14, "range_of_the_like_atoms'_initial-state_shifts_from_this_one_eV": [-0.12, 0.03], "correction_for_the_hole's_images_already_included_eV": 2.57}}, {"line": "C 1s", "atom": "C4", "which_is": "C in C9H17HfN2, bonded to 3 H and N", "atoms_like_it_with_itself": 4, "bond_lengths_ang": {"H": [1.09, 1.1, 1.1], "N": [1.46]}, "height_over_the_clean_face's_outermost_heavy_atom_ang": 3.1, "binding_energy_eV": {"r²SCAN": 289.78, "HSE06": 289.79, "PBEsol": 289.75}, "shifts": [{"from": "free HfCp(NMe2)3's C bonded to 3 H and N", "eV": {"r²SCAN": -0.97, "HSE06": -0.97, "PBEsol": -0.98}, "initial-state_part_in_r²SCAN_eV": -0.2, "final-state_part_in_r²SCAN_eV": -0.77}], "in_r²SCAN": {"bader_charge_without_and_with_the_hole_e": [0.33, -0.77], "species'_gain_of_bader_electrons_with_the_hole": 0.11, "range_of_the_like_atoms'_initial-state_shifts_from_this_one_eV": [-0.09, 0.24], "correction_for_the_hole's_images_already_included_eV": 2.54}}, {"line": "N 1s", "atom": "N5", "which_is": "surface N bonded to H and Si, and to Hf of the species", "atoms_like_it_with_itself": 1, "bond_lengths_ang": {"H": [1.02], "Si": [1.73], "species Hf": [2.06]}, "hydrogen_bonds": ["donated to N, 2.09 Å from the H"], "height_over_the_clean_face's_outermost_heavy_atom_ang": 0.1, "binding_energy_eV": {"r²SCAN": 400.59, "HSE06": 400.61, "PBEsol": 400.71}, "shifts": [{"from": "the substrate's own line", "eV": {"r²SCAN": 0.17, "HSE06": 0.17, "PBEsol": 0.16}, "initial-state_part_in_r²SCAN_eV": 0.23, "final-state_part_in_r²SCAN_eV": -0.06}], "in_r²SCAN": {"bader_charge_without_and_with_the_hole_e": [-1.8, -1.48], "correction_for_the_hole's_images_already_included_eV": 2.28}}], "agreement_of_the_functionals": {"shifts_whose_sign_they_agree_on": 6, "shifts_whose_sign_they_disagree_on": 0, "their_mean_span": "0.03 eV, or 3% of the shifts' mean size"}, "clean_face's_top_atoms'_binding_energies_in_r²SCAN_eV": ["N bonded to 2 H and Si, 0.0 Å deep: 402.16", "N bonded to H and 2 Si, 1.5 Å deep: 400.95", "N bonded to 3 Si, 1.2 Å deep: 400.59", "N bonded to 3 Si, 2.9 Å deep: 400.64"], "structure": {"about": "In Å, with z along the outward normal. The atoms with lines are numbered, and the rest of the species and the slab's nearest atoms follow.", "cell_ang": [[13.158, 0.0, 0.0], [-6.579, 11.395, 0.0], [0.0, 0.0, 24.0]], "atoms": ["Hf1 0.00 0.00 0.00", "N2 1.43 1.45 0.39", "C3 -0.07 -1.55 2.01", "C4 1.16 2.74 1.01", "N5 -0.29 -0.30 -2.02", "C -0.75 -2.24 0.97", "C 0.20 -2.55 -0.02", "C 1.46 -2.05 0.39", "C 1.29 -1.43 1.65", "H -1.80 -2.46 0.94", "H 0.00 -3.06 -0.95", "H 2.38 -2.12 -0.18", "H 2.06 -0.95 2.23", "H -0.52 -1.17 2.91", "C 2.85 1.16 0.49", "H 0.11 3.03 0.87", "H 1.37 2.73 2.09", "H 1.78 3.53 0.58", "H 3.20 1.19 1.53", "H 3.08 0.18 0.08", "H 3.45 1.90 -0.06", "C -1.58 1.35 2.14", "N -1.62 1.01 0.73", "C -2.95 1.20 0.21", "H -2.28 0.73 2.73", "H -0.58 1.22 2.56", "H -1.87 2.40 2.30", "H -2.98 1.07 -0.87", "H -3.31 2.22 0.41", "H -3.68 0.51 0.66", "H -0.47 -1.29 -2.21", "Si -0.69 0.52 -3.49", "H -3.45 -0.45 -2.03", "H 1.74 2.78 -1.33", "H -2.74 1.41 -2.95", "H 0.76 -2.88 -2.97", "H -1.65 -4.53 -1.29", "H 3.87 0.37 -2.03", "H 1.74 -4.72 -1.27", "H 1.95 0.12 -2.92", "H 5.04 -0.55 -1.29", "H -1.58 3.10 -1.28", "H 3.10 3.44 -2.05", "N -4.45 -0.61 -2.14", "N -0.04 -2.79 -3.61", "N -2.09 -4.23 -2.14", "N 4.50 -0.41 -2.14", "H -4.86 -0.94 -1.28", "N 2.12 3.23 -2.15", "N -0.02 2.10 -3.39", "N 2.14 -4.39 -2.14", "N -2.06 3.39 -2.13", "N -2.38 0.73 -3.62", "H 3.13 -4.20 -2.03"]}, "run_times": ["the ground state of a slab in VASP, in PBEsol and then r²SCAN and then HSE06, with its answer to a field (187 atoms): 2,252 s on 16 vCPUs (AMD EPYC).", "a core hole of a slab in VASP, in PBEsol and then r²SCAN and then HSE06, 5 runs (187 atoms): 947 to 1,846 s each on 16 vCPUs (AMD EPYC, Intel Xeon)."]}